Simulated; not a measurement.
{"formula": "ZrPd3Zn2", "space_group": "P4/mmm", "property": "Bader charges", "method": {"name": "r²SCAN, with Bader's analysis of the density", "program": "our DFT code", "known_error": "In our tests on over 100 crystals, our DFT code's and VASP's mean charges of an element differed by 0.01 e in the median, and by about 0.3 e at most, in perchlorates, where our DFT code's match a calculation with all the electrons."}, "notes": ["Sites are numbered by element in the order of the structure's list, and are given only where an element's atoms differ by 0.05 e or more.", "A Bader charge is not an oxidation state: in a salt it's usually smaller, and in an alloy it also counts how the atoms share the space.", "Our own script averages the atoms' charges, and gives any maximum of the density on a bond between two like atoms of a non-metal or metalloid to those atoms.", "Electrons between the atoms, as in an electride, count as an atom's unless the density has a maximum there."], "caution": "The crystal's structure or ground state is in some doubt; see the notes after the results.", "structure": {"cell": {"a": 2.998, "c": 10.225}, "sites": [["Zr", "1a", 0, 0, 0], ["Pd", "1d", 0.5, 0.5, 0.5], ["Pd", "2h", 0.5, 0.5, 0.195], ["Zn", "2g", 0, 0, 0.3464]], "relaxed_in": "r²SCAN", "starting_structure": "a calculated one from the Alexandria database"}, "values": {"mean_charges_e": {"Zr": 1.38, "Pd": -0.76, "Zn": 0.45}, "charges_of_unlike_sites_e": {"Pd1": -0.47, "Pd2": -0.9}, "mean_basin_volumes_Å3": {"Zr": 14.4, "Pd": 18.2, "Zn": 11.4}}, "ground_state": {"method": "r²SCAN", "program": "our DFT code", "energy_above_hull_meV_per_atom": 58, "magnetic_order": "antiferromagnetic", "kind_of_order_is_decided_in_this_method": false}, "notes_on_the_results": {"notes": ["The remaining notes are on the crystal's structure and ground state.", "The magnetic order is undecided, since the lowest states are too close to rank with confidence. DFT often gives a metal weak moments that the real one lacks, so this one's may not be real."]}, "run_times": {"this_property": ["Our DFT code, r²SCAN single point with Bader charges, 2 runs (12 atoms, 576 k-points, spin-polarised): 23 to 39 s each on 16 vCPUs."]}}